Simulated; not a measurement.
{"material": "amorphous Lu₂O₃ on GaN", "family": "amorphous insulators on GaN and silicon carbide", "design": {"channel": "GaN", "host": "Lu", "guest": null, "share": 0.3, "nitrogen": 0}, "what": "one cell of amorphous Lu₂O₃", "formula": "Lu40O60", "method": "Quenched from the melt with the learned potential PET-MAD, which also gave the vibrations, and relaxed with its cell in r²SCAN (our DFT code). The gap with vibrations is from one snapshot, so its difference from the gap at rest is noisy. A gap is at Γ. It passes over one filled level for every 20 anions, and up to as many empty ones that are spread over fewer than ten atoms. The optical permittivity is from r²SCAN in VASP.", "check_against_measurements": {"summary": "Barriers for holes were compared with 18 photoemission values from three groups, mostly of simple oxides on GaN. A change of insulator within one group's values was 0.63 eV off, against 1.03 eV for predicting no change, but among the metal oxides alone it was hardly better than predicting no change. Barriers for electrons failed the same check (1.6 eV off, no better than no change), and oxynitrides, the interface's own dipole and the other properties are unchecked.", "properties": {"barrier for holes": {"bar": "missed, with an error in a change of 0.63 eV, where 0.5 was allowed and predicting no change gives 1.03", "least_change_taken_as_resolved": "0.65 eV"}}, "failed": {"barrier for electrons": "an error in a change of 1.63 eV, against a bar of 0.50 and 1.60 for predicting no change"}}, "known_limit": "Against 12 measured cases on GaN and SiC, ten of this method's conduction edges were within about 0.8 eV, as often high as low. MgO's was about 3 eV too low, and that of an oxide of Al and Ti 1.5 eV too high. So a change in the barrier for electrons between insulators was no better than predicting none.", "caveats": ["By our own rule, a cell is partly crystallised if its cations' strongest Bragg peak is over half a perfect crystal's. Glassy ones have 0.15 to 0.4 of it, and some lie between.", "The hybrid's gaps of these glasses can miss those of real films by about 2 eV either way. Silica's is 9.9 eV against a measured 8.9 (Afanas'ev and Stesmans, 2000), and MgO's barriers on GaN are 2.3 eV for holes and 0.1 for electrons, against a measured 1.2 and 2.8 (Supardan and colleagues, 2019)."], "quench_ps": 14.4, "partly_crystallised": true, "density_g_cm3": 9.492, "optical_permittivity_zz": 3.694, "gap_ev": {"r2scan": 3.676, "hse06": 4.793, "dielectric_dependent_pbe0": 5.715, "dielectric_dependent_pbe0_with_vibrations": 5.518}, "cations": {"Lu": {"anions_around": 6.125, "median_bond_angstrom": 2.23}}, "largest_force_left_ev_angstrom": 0.04, "structure_from_learned_potential": {"lattice_angstrom": [[11.157, 0.0, 0.0], [0.0, 11.157, 0.0], [0.0, 0.0, 11.157]], "sites_fractional": [["O", 0.6113, 0.0208, 0.1247], ["Lu", 0.5812, 0.6353, 0.114], ["Lu", 0.3305, 0.2494, 0.7019], ["O", 0.6815, 0.7972, 0.1692], ["Lu", 0.4521, 0.0574, 0.0111], ["O", 0.6045, 0.9445, 0.6163], ["Lu", 0.1921, 0.4574, 0.5046], ["Lu", 0.17, 0.2377, 0.924], ["O", 0.9202, 0.3036, 0.7166], ["Lu", 0.6958, 0.1847, 0.1671], ["Lu", 0.527, 0.9091, 0.2596], ["O", 0.8911, 0.5563, 0.8956], ["O", 0.742, 0.5413, 0.1819], ["O", 0.3756, 0.9886, 0.1708], ["O", 0.3538, 0.8793, 0.9418], ["Lu", 0.0273, 0.4532, 0.8008], ["O", 0.0726, 0.5518, 0.6421], ["O", 0.753, 0.6404, 0.417], ["Lu", 0.4785, 0.259, 0.4518], ["O", 0.2537, 0.6562, 0.5108], ["O", 0.9524, 0.9007, 0.2267], ["Lu", 0.2783, 0.8431, 0.1165], ["O", 0.2692, 0.3477, 0.0543], ["O", 0.5887, 0.9577, 0.8862], ["O", 0.5314, 0.0522, 0.3912], ["O", 0.8481, 0.8153, 0.8867], ["O", 0.0816, 0.8201, 0.7625], ["O", 0.7677, 0.8951, 0.4017], ["O", 0.6164, 0.714, 0.9389], ["Lu", 0.8804, 0.4647, 0.0732], ["Lu", 0.2107, 0.6868, 0.7086], ["Lu", 0.6692, 0.7721, 0.5291], ["O", 0.2952, 0.927, 0.3952], ["O", 0.8427, 0.069, 0.045], ["O", 0.3596, 0.3857, 0.5635], ["O", 0.7608, 0.3173, 0.0355], ["Lu", 0.0239, 0.019, 0.0992], ["O", 0.0839, 0.9884, 0.4935], ["Lu", 0.931, 0.0059, 0.3792], ["Lu", 0.176, 0.3094, 0.2124], ["O", 0.9625, 0.6461, 0.1269], ["O", 0.8172, 0.1602, 0.339], ["O", 0.0293, 0.4833, 0.4146], ["Lu", 0.913, 0.5894, 0.5214], ["Lu", 0.5809, 0.0866, 0.7478], ["O", 0.4862, 0.486, 0.0266], ["Lu", 0.0208, 0.1515, 0.645], ["Lu", 0.8627, 0.2, 0.9002], ["Lu", 0.4981, 0.5124, 0.6704], ["O", 0.8337, 0.7286, 0.6456], ["Lu", 0.7329, 0.3376, 0.6431], ["Lu", 0.0091, 0.717, 0.951], ["O", 0.149, 0.5963, 0.8884], ["Lu", 0.3208, 0.4884, 0.9126], ["O", 0.9658, 0.0581, 0.8153], ["O", 0.6727, 0.4717, 0.7678], ["Lu", 0.7417, 0.6526, 0.8071], ["Lu", 0.5966, 0.3552, 0.9222], ["O", 0.8672, 0.0466, 0.5834], ["O", 0.5862, 0.6898, 0.6834], ["O", 0.4457, 0.3805, 0.8023], ["O", 0.3274, 0.861, 0.6923], ["Lu", 0.6712, 0.474, 0.3592], ["Lu", 0.4443, 0.3649, 0.1795], ["O", 0.1808, 0.1343, 0.7536], ["O", 0.9914, 0.7131, 0.3958], ["Lu", 0.949, 0.311, 0.3778], ["O", 0.3317, 0.2468, 0.3085], ["Lu", 0.9118, 0.8957, 0.7228], ["Lu", 0.7205, 0.9028, 0.0121], ["Lu", 0.6964, 0.0619, 0.4797], ["Lu", 0.3754, 0.6531, 0.3394], ["Lu", 0.4786, 0.7943, 0.8174], ["Lu", 0.1537, 0.8113, 0.4348], ["O", 0.0057, 0.3199, 0.9566], ["O", 0.2065, 0.7316, 0.266], ["O", 0.6132, 0.1981, 0.5857], ["O", 0.8228, 0.4046, 0.4833], ["Lu", 0.8353, 0.7454, 0.2677], ["O", 0.2434, 0.4789, 0.2997], ["O", 0.0773, 0.1374, 0.262], ["Lu", 0.224, 0.1047, 0.4042], ["O", 0.1022, 0.2592, 0.4923], ["O", 0.5014, 0.7832, 0.4269], ["O", 0.5882, 0.4293, 0.5258], ["O", 0.4339, 0.7447, 0.1777], ["Lu", 0.4215, 0.9389, 0.5337], ["O", 0.6941, 0.2204, 0.8137], ["O", 0.3573, 0.1283, 0.5492], ["O", 0.3744, 0.6241, 0.7863], ["O", 0.2064, 0.3747, 0.7933], ["Lu", 0.2035, 0.9574, 0.8439], ["O", 0.192, 0.0782, 0.0108], ["O", 0.5039, 0.5286, 0.2767], ["Lu", 0.0808, 0.5859, 0.2644], ["O", 0.4171, 0.1302, 0.828], ["O", 0.0016, 0.3943, 0.2069], ["O", 0.5949, 0.3004, 0.2929], ["O", 0.5247, 0.2358, 0.0594], ["O", 0.1084, 0.8646, 0.0151]]}, "structure_after_r2scan": {"lattice_angstrom": [[11.304, -0.068, -0.033], [-0.068, 11.093, -0.132], [-0.033, -0.132, 11.105]], "sites_fractional": [["O", 0.6097, 0.0214, 0.1258], ["Lu", 0.5797, 0.636, 0.1156], ["Lu", 0.3296, 0.2462, 0.7017], ["O", 0.6783, 0.799, 0.1726], ["Lu", 0.4521, 0.057, 0.0113], ["O", 0.6043, 0.9434, 0.6159], ["Lu", 0.1944, 0.4562, 0.504], ["Lu", 0.1601, 0.2372, 0.9209], ["O", 0.92, 0.3028, 0.7145], ["Lu", 0.6976, 0.1848, 0.1661], ["Lu", 0.5267, 0.9099, 0.2599], ["O", 0.8913, 0.5561, 0.8934], ["O", 0.7432, 0.5477, 0.182], ["O", 0.3774, 0.9908, 0.1723], ["O", 0.3544, 0.8776, 0.9435], ["Lu", 0.0274, 0.4543, 0.799], ["O", 0.0734, 0.5541, 0.6432], ["O", 0.7556, 0.6397, 0.418], ["Lu", 0.4816, 0.2558, 0.4509], ["O", 0.2533, 0.6564, 0.5129], ["O", 0.941, 0.9003, 0.2135], ["Lu", 0.2776, 0.8447, 0.119], ["O", 0.2671, 0.3489, 0.0518], ["O", 0.5895, 0.9584, 0.887], ["O", 0.5344, 0.0519, 0.3948], ["O", 0.8514, 0.8171, 0.8921], ["O", 0.0849, 0.8235, 0.7572], ["O", 0.7686, 0.8925, 0.4021], ["O", 0.6176, 0.7169, 0.9405], ["Lu", 0.882, 0.4647, 0.0724], ["Lu", 0.2127, 0.6863, 0.7114], ["Lu", 0.6686, 0.7714, 0.5294], ["O", 0.2945, 0.9263, 0.3952], ["O", 0.8379, 0.0741, 0.0446], ["O", 0.3605, 0.3856, 0.5641], ["O", 0.7582, 0.3197, 0.0368], ["Lu", 0.0189, 0.02, 0.0918], ["O", 0.0835, 0.9918, 0.4901], ["Lu", 0.9309, 0.0011, 0.3735], ["Lu", 0.176, 0.3071, 0.209], ["O", 0.9649, 0.6436, 0.1269], ["O", 0.8178, 0.157, 0.3418], ["O", 0.0305, 0.4848, 0.416], ["Lu", 0.915, 0.593, 0.5216], ["Lu", 0.5804, 0.0863, 0.7488], ["O", 0.4841, 0.4857, 0.0269], ["Lu", 0.0218, 0.1498, 0.6424], ["Lu", 0.8602, 0.2027, 0.8998], ["Lu", 0.4974, 0.5092, 0.6708], ["O", 0.8325, 0.7294, 0.6491], ["Lu", 0.7343, 0.3397, 0.6428], ["Lu", 0.0099, 0.7165, 0.9545], ["O", 0.1504, 0.5988, 0.8906], ["Lu", 0.3201, 0.4865, 0.9121], ["O", 0.9718, 0.0627, 0.8241], ["O", 0.6698, 0.4722, 0.7703], ["Lu", 0.7417, 0.6537, 0.8084], ["Lu", 0.5959, 0.3571, 0.9227], ["O", 0.8685, 0.0412, 0.5894], ["O", 0.587, 0.6886, 0.6837], ["O", 0.4451, 0.377, 0.8026], ["O", 0.33, 0.8606, 0.6926], ["Lu", 0.6722, 0.4726, 0.359], ["Lu", 0.4432, 0.3632, 0.1792], ["O", 0.1806, 0.1312, 0.7494], ["O", 0.9908, 0.7178, 0.3951], ["Lu", 0.9519, 0.3097, 0.3774], ["O", 0.3306, 0.2479, 0.3066], ["Lu", 0.915, 0.8968, 0.7283], ["Lu", 0.719, 0.9022, 0.0149], ["Lu", 0.7008, 0.0605, 0.4817], ["Lu", 0.3743, 0.6527, 0.3394], ["Lu", 0.4796, 0.7944, 0.8175], ["Lu", 0.1549, 0.8112, 0.4411], ["O", 0.0014, 0.326, 0.957], ["O", 0.2059, 0.7322, 0.2679], ["O", 0.615, 0.1983, 0.5865], ["O", 0.824, 0.4054, 0.4818], ["Lu", 0.8317, 0.7396, 0.2644], ["O", 0.2423, 0.4788, 0.3017], ["O", 0.0749, 0.1346, 0.2593], ["Lu", 0.2238, 0.1046, 0.4013], ["O", 0.1025, 0.2598, 0.4926], ["O", 0.5012, 0.7831, 0.4271], ["O", 0.5899, 0.4271, 0.525], ["O", 0.4303, 0.7427, 0.1768], ["Lu", 0.4216, 0.9388, 0.5341], ["O", 0.6943, 0.2226, 0.8129], ["O", 0.3579, 0.1285, 0.5452], ["O", 0.3753, 0.6228, 0.7872], ["O", 0.2047, 0.3732, 0.7921], ["Lu", 0.2097, 0.9587, 0.8426], ["O", 0.1921, 0.0831, 0.0115], ["O", 0.5051, 0.529, 0.2782], ["Lu", 0.0813, 0.5855, 0.2657], ["O", 0.4145, 0.1218, 0.8234], ["O", 0.0016, 0.3921, 0.2063], ["O", 0.594, 0.2993, 0.2908], ["O", 0.5255, 0.236, 0.0564], ["O", 0.1115, 0.8659, 0.0142]]}, "run_times": ["r²SCAN and HSE06 on the channel's crystal in our DFT code (4 atoms): 11 s on 16 vCPUs (Intel Xeon).", "melt, quench and vibrations of the glass with PET-MAD, 6 runs (100 atoms): 776 to 1,995 s each on 4 vCPUs (AMD EPYC, Intel Xeon).", "r²SCAN relaxation of the glass in our DFT code, 6 runs (100 atoms): 135 to 831 s each on 16 vCPUs (AMD EPYC).", "levels of the glass in our DFT code, once with HSE06 and twice with dielectric-dependent PBE0, 6 runs (100 atoms): 531 to 915 s each on 16 vCPUs (AMD EPYC, Intel Xeon).", "melt and quench of the insulator on the channel with PET-MAD, 10 runs (282 atoms): 927 to 1,490 s each on 16 vCPUs (AMD EPYC, Intel Xeon).", "r²SCAN relaxation of the stack in our DFT code, 10 runs (372 atoms): 522 to 784 s each on 16 vCPUs (AMD EPYC, Intel Xeon)."]}